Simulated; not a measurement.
{"step": "SiClN(C(CH3)(NCH(CH3)2))(CH(CH3)2)* → SiN(C(CH3)(NCH(CH3)2))(CH(CH3)2)* + Cl*", "face": "NiSi(010)", "about": "Part of a network of reactions for the thermal atomic layer deposition of NiSi on itself. The slab was cut from the crystal at rev-vdW-DF2's lattice (a = 5.156, b = 3.364, c = 5.600 Å), and is 6.7 Å thick, with its lowest 40% of atoms held and Ni and Si outermost. In rev-vdW-DF2 its surface energy is 16% above that of the lowest face that was tried, (111), at chemical potentials midway between those of the film's equilibria with its two neighbouring solids. In rev-vdW-DF2's tests of this slab with Cl, CO and an adatom, a finer k-mesh than the energies' moved an energy of adsorption by up to 0.01 eV (0.9%), a wider cell (where the site was the same) by 0.05 eV (3.9%), and more held layers by 0.03 eV (2.3%), where the percentages are of those energies' mean size. Large adsorbates in the wide cell also shift the top atoms sideways, by up to 0.5 Å, which those tests don't cover. ", "method": "Plane-wave PAW DFT in our DFT code. rev-vdW-DF2 made the structures and vibrations, from starts that learned potentials proposed, and r²SCAN+rVV10, optB88-vdW and RPBE are single points on those structures. optB88-vdW is close kin to rev-vdW-DF2, so their agreement shows little, and RPBE has no dispersion, so it binds large fragments too weakly. A star marks what is adsorbed. Each fragment is alone in its cell on a clean face, where a film that grows is crowded and rough. Energies are electronic, with no zero-point energy unless they say so. The slab is Ni60Si60, with its lowest 48 atoms held, in a cell of 1.73 nm² by 25 Å, with a dipole correction. Its k-mesh is 2×2 shifted for structures and 3×3 shifted for energies, which are extrapolated from a Gaussian smearing of 0.2 eV. Each energy had a search for lower electronic states. rev-vdW-DF2's also tested for a magnet, and the other methods have spin only where it found one. Wavenumbers are with the slab held still, so by the reduced mass the stretch of a bond to one of its atoms is too low, by up to about half where that atom is much the lighter. Reactants and products are each at their lowest found, and apart, from runs that aren't among those timed here. Atoms count as bonded within 1.22 times the sum of their covalent radii plus 0.1 Å, and hollows of different stacking aren't told apart.", "search": "The learned potential PET-MAD began 18 scans and 40 guesses with the bonds half made, and refined the lowest, which it also tried at 24 other places. Another learned potential climbed from 32 copies of the lowest tops. DFT tried 4 of the lowest paths, and a lower one may exist. Moves between sites and conformers are taken to be faster than the step. One calculator jumped between all these structures, which is the likely cause of any warning on its trajectory's energy.", "known_errors": ["Against 15 barriers of small molecules on Ru, Rh, Ir and NiAl, derived from measurements (three are those of functionals that match molecular beams, one of them RPBE), the mean absolute error was 0.41 eV (46% of the mean size) in rev-vdW-DF2, 0.50 (55%) in r²SCAN+rVV10, 0.35 (39%) in optB88-vdW and 0.16 (18%) in RPBE. On average rev-vdW-DF2 put the 7 from the gas 0.56 eV (77%) too low, the 5 splittings on the surface 0.29 eV (31%) too low and the 3 recombinations 0.28 eV (22%) too high. In rev-vdW-DF2, 29 differences between them of over 0.2 eV (0.87 on average) were 58% off, and 86% had the right sign. So rev-vdW-DF2 missed our pass mark (0.2 eV and 25%, with differences under 50% off and 85% right in sign). RPBE met it. Trends between faces are barely tested. No measured case had a halogen, a precursor or a large ligand, or was on Mo or a silicide.", "A random 162 steps were searched again on PET-MAD alone, about three times as hard and from another seed. In rev-vdW-DF2 its top was over 0.1 eV lower (about 14% of a typical barrier) in 24, and that much higher in 11. Only 10 of the lower ones were converged saddles that lead to the products, and those were at most 0.5 eV lower.", "As a test of the program alone, VASP made r²SCAN+rVV10 single points on the same structures for 1099 steps of smaller fragments without spin. Its barriers differed from our DFT code's by a mean 0.004 eV (0.6% of their mean size), and by at most 0.03."], "outcome": "The top is a saddle that was converged on DFT's forces, with a negative curvature along its mode. DFT relaxations from its two sides gave the structures before and after it. Those could stop at 0.05 eV/Å, so either may be a shelf and no true minimum.", "top_above_the_reactants_eV": {"rev-vdW-DF2": 0.53, "r²SCAN+rVV10": 0.61, "optB88-vdW": 0.58, "RPBE": 0.68, "range": "0.15 eV, 25% of their mean size (0.08 eV without RPBE)"}, "reaction_energy_eV": {"rev-vdW-DF2": -0.52, "r²SCAN+rVV10": -0.52, "optB88-vdW": -0.35, "signs": "agree"}, "rates": {"about": "By transition-state theory, at kT/h over the highest in free energy of the top and the two sides, with no tunnelling, diffusion or count of equivalent paths. Where two fragments meet, a constant is per site, and is to be multiplied by both coverages. The adsorbate's atoms vibrate harmonically on a rigid slab, with imaginary modes and those under 50 cm⁻¹ raised to that, which understates the entropy of what is loosely bound.", "°C": [200, 300, 400], "forward": {"rev-vdW-DF2_zero_point_change_to_the_top_eV": -0.05, "rev-vdW-DF2_prefactor_over_the_top_at_300_°C_per_s": "4.2e+12", "log10_rate_constant_per_s": {"rev-vdW-DF2": [7.4, 8.4, 9.0], "r²SCAN+rVV10": [6.6, 7.7, 8.4], "optB88-vdW": [6.9, 7.9, 8.6], "RPBE": [5.9, 7.1, 7.9], "range": [1.5, 1.3, 1.1], "range_without_RPBE": [0.8, 0.7, 0.6]}}, "backward": {"rev-vdW-DF2_zero_point_change_to_the_top_eV": -0.08, "rev-vdW-DF2_prefactor_over_the_top_at_300_°C_per_s": "3.2e+11", "log10_rate_constant_per_s": {"rev-vdW-DF2": [1.2, 3.0, 4.3], "r²SCAN+rVV10": [0.3, 2.3, 3.6], "optB88-vdW": [2.5, 4.1, 5.2], "RPBE": [-8.4, -4.9, -2.5], "range": [10.9, 9.0, 7.7], "range_without_RPBE": [2.2, 1.8, 1.6]}}}, "in_rev-vdW-DF2": {"apart": {"SiClN(C(CH3)(NCH(CH3)2))(CH(CH3)2)*": "C to 1 Si; N to 1 Si; Si to 1 Ni and 2 Si", "SiN(C(CH3)(NCH(CH3)2))(CH(CH3)2)*": "N to 1 Si; Si to 2 Ni and 4 Si", "Cl*": "Cl to 1 Si"}, "along_the_path": {"before": {"eV_against_the_top_on_the_structures_mesh": -0.34, "parting_Si18–Cl19_Å": 2.1, "bonded": "C to 1 Si; N to 1 Si; Si to 2 Ni and 1 Si"}, "top": {"eV_against_the_top_on_the_structures_mesh": 0.0, "parting_Si18–Cl19_Å": 2.48, "bonded": "C to 1 Si; N to 1 Si; Si to 2 Ni and 1 Si; Cl to 1 Si"}, "after": {"eV_against_the_top_on_the_structures_mesh": -0.12, "parting_Si18–Cl19_Å": 3.3, "bonded": "C to 1 Si; N to 1 Si; Si to 2 Ni and 1 Si; Cl to 1 Si"}}, "at_the_top": {"bonds_to_the_slab_Å": {"C5–Si(s)": [2.03], "N6–Si(s)": [1.77], "Si18–Ni(s)": [2.19, 2.29], "Si18–Si(s)": [2.72], "Cl19–Si(s)": [2.34]}, "own_bonds_Å": {"C1–C5": 1.53, "C5–N6": 1.48, "N6–C7": 1.5, "C7–C9": 1.53, "C7–C13": 1.54, "C5–N17": 1.51, "N17–Si18": 1.73, "Si18–Cl19": 2.48, "N17–C20": 1.48, "C20–C22": 1.53, "C20–C26": 1.53}, "bader_charge_e": -1.31, "bader_charges_e": {"C1": 0.02, "C5": 0.08, "N6": -1.37, "C7": 0.33, "C9": 0.01, "C13": 0.01, "N17": -1.39, "Si18": 1.32, "Cl19": -0.68, "C20": 0.35, "C22": 0.01, "C26": 0.02}, "work_function_eV": {"clean": 5.02, "with_it": 4.17}, "d_band_centre_of_the_bonded_atoms_when_clean_eV": -1.77, "largest_move_of_a_slab_atom_Å": 0.23, "wavenumbers_cm-1": "66i 38 65 88 93 112 130 138 152 160 175 186 198 201 211 220 245 261 269 285 293 343 348 369 398 423 438 474 527 538 619 679 798 841 856 872 886 899 910 919 940 979 1028 1049 1061 1094 1106 1110 1137 1148 1170 1279 1295 1312 1331 1335 1348 1351 1354 1368 1405 1410 1416 1424 1428 1434 1436 1440 1446 1453 2839 2888 2904 2931 2951 2954 2962 2968 2971 2989 2994 2998 3009 3018 3021 3041 3049", "structure_Å": "C1 0.00 0.00 2.68; H2 -0.39 -0.02 3.71; H3 -0.52 0.81 2.15; H4 1.07 0.25 2.73; C5 -0.19 -1.32 1.93; N6 -1.62 -1.66 1.72; C7 -2.52 -1.59 2.92; H8 -1.87 -1.72 3.80; C9 -3.53 -2.73 2.93; H10 -4.06 -2.76 3.90; H11 -3.06 -3.71 2.76; H12 -4.30 -2.59 2.14; C13 -3.25 -0.25 3.07; H14 -3.97 -0.11 2.24; H15 -3.83 -0.24 4.01; H16 -2.57 0.61 3.07; N17 0.60 -2.40 2.62; Si18 1.84 -3.07 1.62; Cl19 2.24 -5.46 2.17; C20 0.49 -2.65 4.08; H21 -0.07 -1.81 4.51; C22 1.88 -2.65 4.73; H23 1.79 -2.80 5.81; H24 2.51 -3.46 4.33; H25 2.40 -1.69 4.55; C26 -0.27 -3.94 4.39; H27 0.31 -4.82 4.06; H28 -1.24 -3.97 3.87; H29 -0.45 -4.03 5.47; Si(s) 0.61 -1.20 0.07; Si(s) -2.37 -1.72 0.13; Ni(s) 2.87 -2.04 -0.02; Ni(s) 0.70 -3.48 -0.32; Si(s) 1.58 -5.56 -0.07"}}, "notes": ["Whatever has over nine atoms other than H is in a wider cell than the rest. Each energy is taken against its own cell's clean slab."], "doubts": ["Some of these results are doubtful; see the notes after them."], "notes_on_the_results": {"doubts": ["SiN(C(CH3)(NCH(CH3)2))(CH(CH3)2)* moves distant atoms of the slab by up to 0.48 Å, so its energy may include a change of the face itself."]}, "run_times": ["a search for a fragment's poses with the learned potential PET-MAD (149 atoms): 1,861 s on 16 vCPUs (Intel Xeon).", "a search for a step's saddles with the learned potential PET-MAD (149 atoms): 771 s on 16 vCPUs (AMD EPYC).", "rev-vdW-DF2 search for a saddle and its ends in our DFT code, with the learned potential PET-MAD choosing the steps, 2 runs (149 atoms): 1,148 to 1,796 s each on 16 vCPUs (AMD EPYC).", "rev-vdW-DF2 relaxation of a slab in our DFT code (120 atoms): 128 s on 16 vCPUs (Intel Xeon).", "rev-vdW-DF2 single point on a slab in our DFT code, with a search for lower electronic states, 3 runs (120 to 149 atoms): 95 to 746 s each on 16 vCPUs (Intel Xeon).", "r²SCAN+rVV10 single point on a slab in our DFT code, with a search for lower electronic states, 2 runs (120 to 149 atoms): 376 to 472 s each on 16 vCPUs (Intel Xeon).", "optB88-vdW single point on a slab in our DFT code, with a search for lower electronic states, 2 runs (120 to 149 atoms): 124 to 151 s each on 16 vCPUs (AMD EPYC, Intel Xeon).", "RPBE single point on a slab in our DFT code, with a search for lower electronic states, 2 runs (120 to 149 atoms): 119 to 158 s each on 16 vCPUs (Intel Xeon).", "searches for saddles and their ends with a learned potential, and not DFT (149 atoms): 32 s on one shared H100.", "rev-vdW-DF2 force constants of an adsorbate by finite differences in our DFT code, 5 runs (149 atoms): 1,299 to 3,473 s each on 16 vCPUs (AMD EPYC, Intel Xeon)."]}